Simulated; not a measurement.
{"material": "amorphous La₂Si₂O₇", "defect": "Si vacancy", "method": "These results are calculated by density functional theory, in the hybrid HSE06 unless a key names another functional. The film is modelled by 6 periodic cells, with no surface, which were chosen from 8 for a low energy, a wide gap and few dangling bonds. First the learned potential PET-MAD-S 1.6 quenched them from the melt at about 70 K/ps, with springs to keep hot anions from pairing. r²SCAN then aged each by keeping whichever of over 100 local disturbances lowered it, and r²SCAN+rVV10 relaxed it to zero stress. Plain r²SCAN then relaxed its atoms once more. Each site is a random Si atom of a cell. The film only relaxes about the defect, and isn't melted or annealed with it. The search can move the defect by a bond or more, and to another place at each charge. Our plane-wave PAW DFT code relaxed each charge at fixed volume and spin, first in r²SCAN (500 eV) from distorted starts and from the neighbouring charges' structures, and then in HSE06 (450 eV) from the best of those, at Γ. Spin–orbit coupling and zero-point motion are left out. Charged cells have Kumagai and Oba's correction, and vertical levels that of Gake et al., both in our own code, with the film's dielectric constants from perturbation theory in r²SCAN, at Γ in one to three of its cells.", "known_error": "In our tests, mostly on vacancies, H and main-group guests in oxides and nitrides, a site's thermodynamic level in HSE06 moved by 0.05 eV in VASP at the same structures (root mean square), by 0.2 in a cell four times as large, and by 0.2 with 60% more starts, which moved a mean of six sites by 0.1. Most hardly moved, and a few by 1 eV or more. Those starts moved HSE06's vertical levels by 0.4 eV, and formation energies in both HSE06 and r²SCAN by 0.2, apart from two sites in Si₃N₄. Where we compared them, HSE06's gaps of such cells lay from about 1.5 eV under measured ones (SiO₂ and AlN) to about 1 over (Nb₂O₅), so whether a level near an edge is in a real film's gap isn't settled.", "check_against_measurements": "In HSE06, eleven vertical levels in amorphous oxides were 0.9 eV from measured absorption, photoemission and detrapping energies (root mean square), which misses our bar of 0.6, though an absorption also has the attraction that these leave out. The error in a change was 1.2 eV, against 2.1 for predicting none. HSE06's thermodynamic levels in two silicate glasses failed against redox potentials in melts: under 80% of pairs were in order, and changes were worse than predicting none. A melt compensates each charge and these cells don't, and the errors follow the defect's charge, by about 1 eV for each unit.", "definitions": "A level is the Fermi level at which two relaxed charges are equal in energy, whatever barrier lies between them. A vertical level keeps the atoms of its first charge, and has no attraction between electron and hole. Each method's edges are its own highest filled and lowest empty levels of the same cell with nothing added. They can be tail states, and they and the film's own traps can lie on the miscoordinated atoms that a fast quench leaves. U is the level at which a charge gains an electron less that at which it loses one. It is given only at sites where every carrier is on or beside the defect, so its mean needn't be the difference of the mean levels. A carrier counts as spread if under about half of it lies in a sphere of 15 atoms' volume. So small a cell can't hold a shallow, hydrogen-like state. A state with no unpaired electron is spin-restricted. Each method has its own state of each charge, which is the lowest that it found, except that one with a spread carrier has to be 0.7 eV lower to count, and one with a carrier trapped elsewhere 0.5 eV. Charges that weren't tried can be lower, as the film itself can trap further carriers. A bond is any contact within 0.45 Å of the covalent radii's sum that no third atom bridges at over 80°. Formation energies have the Fermi level at the method's own valence edge, and exchange atoms with Si. They leave out what the glass itself gained, where undoing the defect shows a gain. An atom's spin or share is that in its Voronoi cell.", "charges_tried": ["−2", "−3", "−4"], "site": "1 of 6", "place_angstrom": [0.31, 11.45, 7.35], "bonds_of_the_Si_that_was_there_in_r2scan": "O at 1.60, O at 1.62, O at 1.64, O at 1.70 Å", "the_host_cells_atoms_by_number_of_bonds_in_r2scan": {"La": {"6": 1, "7": 9, "8": 8, "9": 2}, "O": {"2": 4, "3": 41, "4": 25}, "Si": {"4": 20}}, "structure_before_relaxing_made_from_the_r2scan_host": {"lattice_angstrom": [[11.653, -0.298, -0.091], [-0.302, 11.568, 0.179], [-0.093, 0.178, 11.72]], "positions_angstrom": {"La1": [3.05, 7.36, 1.51], "La2": [6.47, 0.7, 4.07], "La3": [3.47, 11.09, 6.94], "La4": [6.36, 5.7, 11.92], "La5": [8.95, 8.42, 9.09], "La6": [4.01, 3.7, 6.88], "La7": [3.03, 3.12, 10.58], "La8": [7.84, 4.84, 3.77], "La9": [9.63, 1.43, 6.59], "La10": [5.71, 7.01, 6.27], "La11": [9.17, 8.69, 0.76], "La12": [8.57, 8.97, 4.64], "La13": [1.83, 1.69, 4.44], "La14": [5.5, 8.92, 10.52], "La15": [0.8, 5.25, 5.15], "La16": [1.0, 9.19, 10.08], "La17": [8.25, 2.03, 0.75], "La18": [0.55, 9.43, 4.1], "La19": [9.4, 4.16, 9.6], "La20": [11.39, 0.55, 10.9], "O21": [3.84, 5.47, 2.42], "O22": [8.76, 4.33, 6.16], "O23": [4.44, 1.96, 8.68], "O24": [2.73, 4.1, 4.5], "O25": [10.22, 10.45, 3.8], "O26": [8.05, 2.73, 8.0], "O27": [0.82, 5.03, 11.79], "O28": [10.61, 6.12, 10.33], "O29": [3.31, 9.56, 11.32], "O30": [4.71, 10.83, 9.09], "O31": [1.0, 10.98, 5.93], "O32": [3.72, 4.87, 9.14], "O33": [5.69, 11.17, 6.44], "O34": [7.97, -0.02, 8.05], "O35": [0.23, 3.85, 2.39], "O36": [10.78, 2.97, 7.98], "O37": [6.52, 0.99, 10.16], "O38": [7.56, 9.22, 2.39], "O39": [1.23, 7.6, 6.42], "O40": [7.45, 6.61, 2.19], "O41": [8.63, 6.14, 8.18], "O42": [8.06, 11.12, 5.7], "O43": [10.46, 9.49, 10.63], "O44": [6.14, 7.95, 4.11], "O45": [10.28, 7.98, 2.83], "O46": [1.17, 2.32, 9.37], "O47": [5.41, 7.98, 1.34], "O48": [3.39, 6.13, 6.46], "O49": [8.51, 0.49, 2.81], "O50": [10.4, 10.99, 7.6], "O51": [1.55, 3.96, 7.16], "O52": [1.65, 11.4, 3.25], "O53": [1.45, 2.31, 0.5], "O54": [10.66, 6.03, 1.2], "O55": [1.34, 11.13, 11.65], "O56": [3.66, 11.09, 1.59], "O57": [4.09, 11.18, 4.22], "O58": [7.81, 4.11, 11.17], "O59": [0.66, 1.55, 6.87], "O60": [7.17, 2.53, 5.49], "O61": [6.12, 1.41, 1.72], "O62": [10.69, 6.03, 6.61], "O63": [3.95, 0.71, 10.83], "O64": [10.16, -0.5, 1.01], "O65": [0.85, 6.93, 3.27], "O66": [4.82, 3.41, 0.33], "O67": [7.3, 9.07, 7.2], "O68": [8.18, 6.73, 5.61], "O69": [11.04, 1.25, 2.76], "O70": [9.22, 3.16, 2.77], "O71": [10.53, 2.89, 11.73], "O72": [5.28, 4.91, 4.62], "O73": [1.35, 10.97, 8.48], "O74": [6.67, 3.88, 2.0], "O75": [4.08, 6.75, 11.0], "O76": [11.21, 8.07, 8.29], "O77": [10.62, 8.46, 5.73], "O78": [5.19, 7.18, 8.74], "O79": [3.65, 8.7, 6.68], "O80": [7.6, 7.63, 10.94], "O81": [2.58, 7.3, 8.74], "O82": [3.49, 1.66, 5.88], "O83": [9.09, 1.1, 10.24], "O84": [4.41, 2.93, 3.01], "O85": [7.55, 10.25, 10.46], "O86": [6.26, 4.59, 7.09], "O87": [11.2, 2.86, 4.73], "O88": [2.76, 9.1, 3.09], "O89": [10.27, 5.47, 3.82], "O90": [0.98, 7.61, 11.83], "Si91": [9.04, 5.86, 6.67], "Si92": [5.41, 2.85, 1.72], "Si93": [0.38, 3.47, 0.78], "Si94": [5.01, 0.74, 9.56], "Si95": [6.53, 7.95, 2.53], "Si96": [10.01, -0.03, 2.56], "Si97": [7.11, 10.66, 6.96], "Si98": [7.39, 3.51, 6.77], "Si99": [7.89, 0.19, 9.69], "Si100": [11.33, 7.54, 6.81], "Si101": [3.9, 6.44, 9.42], "Si102": [0.68, 2.85, 7.93], "Si103": [2.75, 7.46, 7.09], "Si104": [-0.1, 6.41, 11.7], "Si105": [10.93, 6.48, 2.76], "Si106": [3.11, 10.69, 3.06], "Si107": [4.08, 4.46, 3.64], "Si108": [2.93, 11.05, 11.85], "Si109": [10.71, 2.8, 3.18]}}, "gap_in_hse06_ev": 6.17, "gap_in_r2scan_ev": 4.92, "levels": [{"charges": "−2/−3", "above_valence_edge_in_hse06_ev": 3.43, "below_conduction_edge_in_hse06_ev": 2.74, "above_valence_edge_in_r2scan_ev": 2.58}, {"charges": "−3/−4", "above_valence_edge_in_hse06_ev": 2.61, "below_conduction_edge_in_hse06_ev": 3.56, "above_valence_edge_in_r2scan_ev": 1.87}, {"charges": "−2/−4", "above_valence_edge_in_hse06_ev": 3.02, "below_conduction_edge_in_hse06_ev": 3.15, "above_valence_edge_in_r2scan_ev": 2.22}], "vertical_levels": [{"from_charge": "−3", "to_charge": "−4", "above_valence_edge_in_hse06_ev": 4.58, "below_conduction_edge_in_hse06_ev": 1.59}, {"from_charge": "−4", "to_charge": "−3", "above_valence_edge_in_hse06_ev": 1.09, "below_conduction_edge_in_hse06_ev": 5.08}], "u_by_charge_in_hse06_ev": {"−3": -0.82}, "states_in_hse06": [{"charge": "−2", "unpaired_electrons": 0, "carriers": "on or beside the defect", "lowest_of_the_charges_tried_at_fermi_levels": "below 3.02 eV", "formation_energy_in_r2scan_ev": 13.72, "correction_included_in_hse06_ev": 0.68, "new_bonds_between_anions": ["O31–O73 at 1.44 Å"], "other_minima": [{"uncorrected_energy_over_this_in_hse06_ev": 0.78, "unpaired_electrons": 0}], "unpaired_electrons_tried_in_either_method": [0, 2], "starts": {"HSE06": 2, "r²SCAN": 24}, "largest_force_ev_per_angstrom": 0.016, "relaxed_positions_of_atoms_that_moved_over_0.15_angstrom": {"La3": [3.91, 10.78, 6.79], "La4": [6.24, 5.75, 11.84], "La5": [9.02, 8.0, 9.26], "La6": [3.78, 3.45, 7.03], "La8": [7.84, 5.1, 3.6], "La10": [5.64, 6.8, 6.19], "La11": [8.93, 8.74, 0.8], "La12": [8.65, 9.11, 4.7], "La13": [1.61, 1.36, 5.03], "La14": [5.52, 8.92, 10.33], "La15": [0.98, 5.25, 4.75], "La16": [0.87, 9.65, 9.88], "La17": [8.15, 2.26, 0.77], "La18": [0.72, 9.37, 4.21], "La19": [9.48, 4.02, 9.6], "La20": [11.33, 0.59, 11.51], "O21": [4.64, 5.68, 1.8], "O22": [8.59, 4.43, 5.93], "O23": [4.64, 2.09, 8.9], "O24": [2.84, 5.6, 3.5], "O25": [10.69, 10.73, 4.15], "O26": [8.2, 2.89, 7.91], "O27": [0.72, 5.34, 12.0], "O30": [4.84, 10.95, 9.09], "O31": [1.59, 10.49, 6.24], "O32": [3.62, 4.86, 9.27], "O33": [6.3, 10.92, 6.37], "O34": [8.03, 0.09, 8.43], "O35": [0.12, 3.96, 2.49], "O36": [10.84, 2.38, 8.52], "O37": [6.51, 1.0, 10.46], "O38": [7.48, 9.4, 2.55], "O39": [1.26, 7.47, 6.33], "O40": [7.45, 6.84, 2.05], "O41": [8.68, 5.87, 8.16], "O42": [8.82, 10.62, 6.6], "O43": [10.35, 9.37, 10.66], "O45": [10.14, 8.25, 2.93], "O46": [1.87, 2.69, 8.47], "O47": [5.34, 8.27, 1.41], "O48": [3.3, 5.87, 6.54], "O49": [8.7, 0.24, 3.56], "O50": [11.96, 11.87, 9.59], "O51": [2.06, 3.52, 5.46], "O52": [1.92, 11.36, 3.55], "O53": [1.35, 2.59, 0.45], "O54": [10.55, 6.53, 1.07], "O55": [1.34, 11.13, 11.98], "O57": [4.42, 10.82, 4.22], "O59": [0.24, 1.16, 6.91], "O60": [7.25, 2.34, 5.55], "O61": [6.09, 1.54, 1.97], "O64": [10.08, -0.73, 1.4], "O65": [0.72, 7.19, 3.09], "O66": [4.87, 3.25, 0.25], "O67": [7.17, 9.08, 8.11], "O68": [8.22, 6.93, 5.77], "O69": [10.91, 1.34, 2.48], "O71": [10.45, 3.14, 11.82], "O72": [5.43, 5.21, 4.35], "O73": [1.74, 10.21, 7.65], "O78": [5.19, 7.03, 8.67], "O79": [3.8, 8.38, 6.48], "O80": [7.45, 7.57, 10.91], "O82": [3.74, 1.35, 5.96], "O83": [9.05, 1.07, 10.7], "O84": [4.29, 3.33, 2.92], "O85": [7.46, 10.27, 10.87], "O86": [6.09, 4.41, 6.93], "O87": [10.94, 2.71, 4.73], "O89": [10.16, 5.65, 3.61], "O90": [0.97, 7.82, 11.5], "Si93": [0.29, 3.73, 0.85], "Si94": [5.07, 0.79, 9.69], "Si95": [6.46, 8.12, 2.56], "Si96": [10.13, -0.06, 2.87], "Si97": [7.43, 10.52, 7.45], "Si99": [7.88, 0.17, 10.06], "Si102": [0.54, 1.78, 8.39], "Si103": [2.76, 7.3, 7.04], "Si104": [-0.16, 6.7, 11.61], "Si105": [10.79, 6.78, 2.68], "Si106": [3.28, 10.59, 3.11], "Si107": [4.29, 4.98, 3.22]}}, {"charge": "−3", "unpaired_electrons": 1, "carriers": "on or beside the defect", "formation_energy_in_r2scan_ev": 16.3, "correction_included_in_hse06_ev": 1.33, "atoms_with_most_spin": [{"atom": "O31", "spin": 0.78, "from_where_the_vacancy_was_made_angstrom": 2.2, "bonds": "La at 2.35, La at 2.45, La at 2.50 Å"}, {"atom": "O52", "spin": 0.21, "from_where_the_vacancy_was_made_angstrom": 4.2, "bonds": "Si at 1.64, La at 2.39, La at 2.44 Å"}], "other_minima": [{"uncorrected_energy_over_this_in_hse06_ev": 0.2, "unpaired_electrons": 1}], "unpaired_electrons_tried_in_either_method": [1], "starts": {"HSE06": 3, "r²SCAN": 15}, "largest_force_ev_per_angstrom": 0.024, "relaxed_positions_of_atoms_that_moved_over_0.15_angstrom": {"La1": [2.9, 7.36, 1.38], "La2": [6.65, 0.53, 4.07], "La5": [8.82, 7.88, 9.27], "La9": [10.09, 0.64, 7.33], "La10": [5.54, 7.0, 6.26], "La11": [9.01, 8.87, 0.82], "La13": [1.73, 1.76, 4.7], "La15": [1.05, 5.41, 5.32], "La16": [0.74, 9.45, 9.84], "La19": [9.3, 3.91, 9.51], "La20": [11.45, 0.79, 10.75], "O22": [8.85, 4.2, 6.04], "O26": [8.31, 2.33, 7.7], "O27": [0.76, 5.19, 11.65], "O28": [10.39, 5.98, 10.24], "O31": [1.47, 10.92, 5.56], "O33": [5.86, 11.1, 6.47], "O34": [7.98, -0.45, 8.35], "O35": [0.25, 3.96, 2.22], "O36": [11.02, 2.62, 8.49], "O38": [7.39, 9.27, 2.55], "O41": [8.62, 5.8, 8.12], "O42": [8.31, 10.87, 6.0], "O43": [10.17, 8.86, 10.75], "O46": [1.67, 2.06, 9.16], "O47": [5.28, 7.99, 1.43], "O48": [3.21, 6.33, 6.56], "O50": [10.91, 11.08, 9.08], "O52": [1.71, 11.47, 3.4], "O53": [1.45, 2.51, 0.3], "O54": [10.64, 6.16, 1.09], "O56": [3.52, 11.28, 1.58], "O57": [4.25, 11.07, 4.14], "O59": [0.56, 1.54, 6.75], "O60": [7.19, 2.48, 5.18], "O64": [10.32, -0.39, 1.01], "O67": [7.24, 8.84, 7.26], "O69": [11.14, 1.33, 2.88], "O71": [10.5, 3.01, 11.64], "O73": [2.04, 9.39, 7.89], "O76": [10.97, 8.02, 8.23], "O79": [3.94, 8.65, 6.55], "O80": [7.4, 7.57, 11.08], "O85": [7.38, 10.31, 10.95], "O86": [6.4, 4.16, 7.11], "O87": [11.48, 3.16, 4.61], "O88": [2.71, 9.16, 2.91], "O89": [10.2, 5.53, 3.7], "O90": [0.88, 7.71, 11.53], "Si91": [9.05, 5.72, 6.59], "Si93": [0.36, 3.63, 0.63], "Si95": [6.39, 7.96, 2.61], "Si96": [10.14, 0.05, 2.57], "Si97": [7.16, 10.44, 7.09], "Si98": [7.57, 3.2, 6.58], "Si99": [7.83, 0.09, 9.91], "Si102": [0.85, 2.66, 7.91], "Si103": [2.66, 7.88, 7.27], "Si104": [-0.22, 6.53, 11.52], "Si109": [10.85, 2.94, 3.16]}}, {"charge": "−4", "unpaired_electrons": 0, "lowest_of_the_charges_tried_at_fermi_levels": "above 3.02 eV", "formation_energy_in_r2scan_ev": 18.17, "correction_included_in_hse06_ev": 2.26, "unpaired_electrons_tried_in_either_method": [0], "starts": {"HSE06": 2, "r²SCAN": 12}, "largest_force_ev_per_angstrom": 0.016, "relaxed_positions_of_atoms_that_moved_over_0.15_angstrom": {"La1": [2.89, 7.39, 1.41], "La2": [6.61, 0.51, 4.08], "La3": [3.42, 10.93, 6.83], "La5": [8.81, 7.89, 9.27], "La7": [3.18, 3.05, 10.53], "La9": [10.08, 0.64, 7.33], "La10": [5.53, 6.97, 6.27], "La11": [9.01, 8.81, 0.84], "La13": [1.75, 1.58, 4.66], "La15": [1.03, 5.36, 5.3], "La16": [0.74, 9.43, 9.86], "La18": [0.63, 9.57, 4.13], "La19": [9.29, 3.92, 9.54], "La20": [11.44, 0.77, 10.77], "O22": [8.83, 4.21, 6.03], "O23": [4.61, 1.97, 8.67], "O26": [8.31, 2.38, 7.73], "O27": [0.73, 5.21, 11.66], "O28": [10.36, 6.0, 10.29], "O31": [1.47, 10.95, 5.64], "O32": [3.92, 4.77, 9.18], "O33": [5.82, 11.04, 6.42], "O34": [7.94, -0.38, 8.33], "O35": [0.25, 3.98, 2.21], "O36": [11.02, 2.61, 8.56], "O38": [7.39, 9.3, 2.55], "O41": [8.61, 5.8, 8.14], "O42": [8.29, 10.83, 6.03], "O43": [10.16, 8.86, 10.76], "O46": [1.69, 2.04, 9.13], "O47": [5.28, 7.99, 1.44], "O48": [3.24, 6.26, 6.59], "O50": [10.88, 11.09, 9.09], "O52": [1.67, 11.55, 3.08], "O53": [1.43, 2.53, 0.26], "O54": [10.63, 6.22, 1.14], "O56": [3.66, 11.2, 1.46], "O57": [4.16, 11.19, 4.07], "O59": [0.49, 1.6, 6.74], "O60": [7.19, 2.46, 5.21], "O63": [3.92, 0.65, 10.7], "O67": [7.21, 8.85, 7.37], "O73": [2.08, 9.28, 8.0], "O76": [10.97, 7.99, 8.25], "O79": [3.9, 8.59, 6.54], "O80": [7.39, 7.53, 11.07], "O81": [2.62, 7.11, 8.88], "O85": [7.4, 10.24, 10.9], "O86": [6.38, 4.18, 7.08], "O87": [11.47, 3.12, 4.59], "O88": [2.73, 9.21, 2.9], "O89": [10.22, 5.59, 3.73], "O90": [0.87, 7.72, 11.55], "Si91": [9.04, 5.72, 6.6], "Si93": [0.35, 3.64, 0.63], "Si95": [6.39, 7.99, 2.62], "Si97": [7.12, 10.43, 7.11], "Si98": [7.55, 3.21, 6.59], "Si99": [7.82, 0.06, 9.92], "Si102": [0.82, 2.67, 7.92], "Si103": [2.67, 7.79, 7.31], "Si104": [-0.25, 6.56, 11.55], "Si106": [3.1, 10.8, 2.93], "Si109": [10.85, 2.94, 3.14]}}]}